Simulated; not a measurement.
{"formula": "CuPN2", "space_group": "I-42d", "property": "vacancy", "of": {"defect": "N vacancy", "charge": 0}, "method": {"name": "r²SCAN supercell, relaxed in a fixed cell", "program": "dft", "known_error": "In 25 pure metals the vacancy's energy was 0.3 eV from the measured one on average and up to 1.1 eV off, and five vacancies other than O's in compounds with a gap were 0.2 to 1.1 eV too low; no alloy or metallic compound was checked, and of magnetic compounds only two oxides, whose O vacancies were 0.3 and 0.9 eV too high."}, "notes": ["It is in a supercell of 128 atoms that repeats every 11.8 Å.", "Only the neutral defect was calculated, though in a crystal with a gap a charged one may cost less.", "The remaining notes are on the crystal's structure and ground state.", "The gap in r²SCAN is typically 20 to 30% too narrow, by our tests."], "caution": "Some of these results are doubtful; see the notes after them.", "values": {"formation_energy_with_its_atom_put_in_its_element_eV": 2.4, "the_same_with_no_atom_moved_eV": 3.46, "element_as": "N₂ molecules", "change_of_net_moment_muB": 1.0}, "structure": {"cell": {"a": 4.461, "c": 7.692}, "sites": [["Cu", "4a", 0, 0, 0], ["P", "4b", 0, 0, 0.5], ["N", "8d", 0.3341, 0.25, 0.125]], "relaxed_in": "r²SCAN", "starting_structure": "a calculated one from the Materials Project"}, "ground_state": {"method": "r²SCAN", "program": "dft", "energy_above_hull_meV_per_atom": 16, "magnetic_order": "none"}, "notes_on_the_results": {"notes": ["Relaxing moves the nearest atoms: 2 P by 0.06 Å outwards on average. The distances that shorten by 0.4 Å or more, to under 3.6 Å, are 1 Cu–P from 3.15 to 2.26 Å, 1 Cu–Cu from 2.94 to 2.50 Å, 1 Cu–P from 2.94 to 2.28 Å and 1 Cu–N from 3.79 to 3.11 Å. One further Cu atom moves by 1.0 Å.", "The crystal's gap in r²SCAN is 2.13 eV, and the vacancy leaves 1.0 empty states in it, about 0.7 eV above the valence band. Its filled levels lie up to about 0.3 eV above the valence band, so any electrons that it frees lie there or lower.", "A learned potential (PET-OMat) gave DFT its first guess. It also pushed the atoms around this vacancy to look for other minima, and the lowest that it reached in that way led DFT to the form that counts. Such a search can miss a still lower one. Also relaxed: the same site from its first guess, 0.06 eV higher (its largest move is Cu's 0.61 Å and its shortest new contact is Cu–Cu at 2.36 Å).", "The crystal lies above a mixture that has elemental N, so N's chemical potential in it may be above the element's, which would raise the energy by as much."]}, "run_times": {"this_property": ["The learned potential PET-OMat, relaxations of a supercell with a vacancy (127 atoms, 1 defect position): 1.9 min on 16 vCPUs (AMD EPYC).", "r²SCAN relaxation in a fixed cell, 7 runs (2×2×2 k-mesh): from 56 s (127 atoms, 5 steps) to 2.5 min (127 atoms, spin-polarised, 5 steps) on 16 vCPUs (AMD EPYC), summing to 11 min.", "r²SCAN single point, 10 runs (127 atoms, spin-polarised): from 72 s (2×2×2 k-mesh) to 3.1 min (16 k-points) on 16 vCPUs (AMD EPYC), summing to 17 min.", "r²SCAN single point, 2 runs (8 atoms): 5 s (128 k-points) and 7 s (256 k-points) on 4 vCPUs (AMD EPYC).", "Together these used 8.1 vCPU-hours.", "Its runs, timed or not, include those on the perfect crystal, but not any shared ones behind its element's energy."]}}